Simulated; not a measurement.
{"formula": "Cu2InSe2S", "space_group": "Cc", "property": "Bader charges", "method": {"name": "r²SCAN, with Bader's analysis of the density", "program": "our DFT code", "known_error": "In our tests on over 100 crystals, our DFT code's and VASP's mean charges of an element differed by 0.01 e in the median, and by about 0.3 e at most, in perchlorates, where our DFT code's match a calculation with all the electrons."}, "notes": ["A Bader charge is not an oxidation state: in a salt it's usually smaller, and in an alloy it also counts how the atoms share the space.", "Our own script averages the atoms' charges, and gives any maximum of the density on a bond between two like atoms of a non-metal or metalloid to those atoms.", "Electrons between the atoms, as in an electride, count as an atom's unless the density has a maximum there."], "structure": {"cell": {"a": 6.886, "b": 11.867, "c": 6.831, "beta": 109.64}, "sites": [["Cu", "4a", 0, 0.0819, 0], ["Cu", "4a", 0.0135, 0.2556, 0.5011], ["In", "4a", 0.0065, 0.4126, 0.0005], ["Se", "4a", 0.1073, 0.0844, 0.3693], ["Se", "4a", 0.1445, 0.2355, 0.8701], ["S", "4a", 0.1465, 0.41, 0.392]], "relaxed_in": "r²SCAN", "starting_structure": "a calculated one from the Open Quantum Materials Database"}, "values": {"mean_charges_e": {"Cu": 0.5, "In": 1.19, "Se": -0.65, "S": -0.88}, "mean_basin_volumes_Å3": {"Cu": 14.5, "In": 19.9, "Se": 28.3, "S": 25.8}}, "ground_state": {"method": "r²SCAN", "program": "our DFT code", "energy_above_hull_meV_per_atom": 4, "magnetic_order": "none"}, "run_times": {"this_property": ["Our DFT code, r²SCAN single point with Bader charges (12 atoms, 392 k-points): 31 s on 16 vCPUs (AMD EPYC)."]}}